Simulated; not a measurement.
{"formula": "Ni3Cu2Al2", "space_group": "C2/m", "property": "plasma frequency and Fermi velocity", "method": {"name": "r²SCAN", "program": "The DFT code and BoltzTraP2 26.3.1", "known_error": "In our tests on 28 metals, its plasma frequencies missed the measured ones by 13% in the median and were mostly too high, most of all in the magnets Fe and FeSn, at 1.7 and 2.6 times the measured."}, "notes": ["BoltzTraP2 interpolated the bands from 770 irreducible k-points. The sums over the Fermi surface are at 300 K, without spin–orbit coupling. The plasma frequency is Drude's, unscreened. All electrons are taken to have one mean free path λ, which isn't calculated. Correlations that make electrons heavier are left out."], "values": {"plasma_frequency_eV": 5.37, "rms_fermi_velocity_1e5_m_per_s": 5.17, "resistivity_times_mean_free_path_1e-16_ohm_m2": 9.2, "lowest_plasma_frequency_eV": 4.57, "highest_plasma_frequency_eV": 6.0, "resistivity_times_mean_free_path_along_best_axis_1e-16_ohm_m2": 7.47, "resistivity_times_mean_free_path_along_worst_axis_1e-16_ohm_m2": 12.7}, "structure": {"cell": {"a": 7.833, "b": 3.607, "c": 5.811, "beta": 99.26}, "sites": [["Ni", "2a", 0, 0, 0], ["Ni", "4i", 0.2827, 0, 0.8534], ["Cu", "4i", 0.1406, 0, 0.4227], ["Al", "4i", 0.4225, 0, 0.2588]], "relaxed_in": "r²SCAN", "starting_structure": "a calculated one from the Alexandria database"}, "ground_state": {"method": "r²SCAN", "program": "dft", "energy_above_hull_meV_per_atom": 94, "magnetic_order": "none"}, "notes_on_the_results": {"notes": ["The plasma frequency is 6.00 eV at 9° from the normal to the bc plane, 5.45 along b and 4.57 at 9° from c, with a root mean square of 5.37. On their own k-mesh, these sums have 0.48 states per eV and atom at the Fermi level.", "The resistivity times λ is 7.47 × 10⁻¹⁶ Ω m² at 6° from the normal to the bc plane, 8.78 along b and 12.7 at 6° from c, with a harmonic mean of 9.20."]}, "run_times": {"this_property": ["r²SCAN single point with band energies, 3 runs (7 atoms, 576 k-points): from 7 s (bands at 770 k-points) to 22 s (bands at 320 k-points) on 16 vCPUs, summing to 41 s.", "BoltzTraP2, band interpolation and Boltzmann transport, 2 runs (7 atoms, 4 bands): 10 s (262 irreducible k-points) and 11 s (770 irreducible k-points) on 4 vCPUs (Intel Xeon).", "Together these used 12 vCPU-minutes."]}}